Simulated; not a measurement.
{"formula": "CrIrPt2", "space_group": "P4mm", "property": "orbital make-up of the electronic states", "method": {"name": "r²SCAN, with Löwdin's projections of the states", "program": "our DFT code", "known_error": "In our tests on 61 crystals, our DFT code and VASP agreed within 0.05 eV on a centre and 1 point on a share nine times in ten, but another choice of orbitals often changes a share by 10 to 60% of itself, and typically moves a centre by 0.1 eV, or by 0.3 for an early metal's d and 0.7 for a metal's p."}, "notes": ["Our DFT code projects the states on free atoms' orbitals, made orthogonal by Löwdin's method, and our own script averages over energy, so counts and shares are approximate.", "A shell's centre is the mean energy of the middle 80% of its filled states, over all its element's atoms, and its marks are the means around their 10% and 90% points. Its count includes its share of the bonds, so a formally empty shell has one too.", "Energies are from the Fermi level, and states are counted down to −12 eV, or −17 for Cr 3d. A shell may have gaps between its marks, so its centre is a mean and needn't be a level. Weight in a distant band can pull a mark far out, and the centre too.", "Densities of states are of both spins, and are converged to about 5%, except beside narrow peaks and in dips. Those at the Fermi level are averaged over about 0.1 eV, so beside a steep edge they take in its tail.", "The rest of the states lies in shells that aren't named, such as most elements' outer s, or in no orbital, as between the atoms. Most metals' empty p shells aren't projected on, so their neighbours' counts and shares take in part of that weight.", "These states are calculated without spin–orbit coupling, which would split Ir 5d and Pt 5d.", "The remaining notes are on the crystal's structure and ground state.", "r²SCAN puts the magnetic metals Cr, Fe and Co too low in energy beside many of their compounds, so one that has been made can seem unstable, most of all where that element is among its competing phases.", "r²SCAN can give a metal moments that are too large, or that the real one lacks, and can choose the wrong order."], "structure": {"cell": {"a": 2.719, "c": 7.795}, "sites": [["Cr", "1a", 0, 0, 0], ["Ir", "1b", 0.5, 0.5, 0.2304], ["Pt", "1a", 0, 0, 0.4893], ["Pt", "1b", 0.5, 0.5, 0.7611]], "relaxed_in": "r²SCAN", "starting_structure": "a calculated one from the Alexandria database"}, "values": {"filled_shells": {"Cr 3d": {"electrons_per_atom": 4.9, "centre_eV": -2.24, "lower_mark_eV": -5.0, "upper_mark_eV": -0.6}, "Ir 5d": {"electrons_per_atom": 7.9, "centre_eV": -3.33, "lower_mark_eV": -6.0, "upper_mark_eV": -0.7}, "Pt 5d": {"electrons_per_atom": 8.9, "centre_eV": -3.59, "lower_mark_eV": -6.2, "upper_mark_eV": -1.0}}, "states_at_the_fermi_level_per_eV_per_atom": 0.76, "mean_states_per_eV_per_atom_in_ranges_from_the_fermi_level": {"−1.5 to 0 eV": 1.19, "−0.3 to 0 eV": 0.88, "0 to 0.3 eV": 0.58, "0 to 1.5 eV": 0.65}, "shares_at_the_fermi_level_percent": {"Pt 5d": 39, "Ir 5d": 34, "Cr 3d": 16, "the rest": 11}, "states_at_the_fermi_level_per_eV_per_atom_of_its_element": {"Cr 3d": 0.48, "Ir 5d": 1.03, "Pt 5d": 0.6}}, "ground_state": {"method": "r²SCAN", "program": "our DFT code", "energy_above_hull_meV_per_atom": 77, "magnetic_order": "antiferromagnetic"}, "notes_on_the_results": {"notes": ["Within 1.5 eV of the Fermi level the density of states, per eV and atom and averaged over about 0.1 eV, is highest (1.53) at −0.90 eV. Within 1.5 eV of the Fermi level it is lowest (0.47) at +0.30 eV."]}, "run_times": {"this_property": ["Our DFT code, r²SCAN single point with density of states (8 atoms, 10×10×10 k-mesh, 18×18×18 k-mesh for the density of states, spin-polarised): 66 s on 16 vCPUs (Intel Xeon)."]}}